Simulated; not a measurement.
{"formula": "Cu6As4S9", "space_group": "P1", "property": "point defect", "of": {"defect": "S on As's site", "site": ["As", "1a", 0.8713, 0.2854, 0.3738]}, "method": {"name": "r²SCAN supercell at one k-point, searched from several starting structures in PBEsol, corrected for its size, and set against HSE06's band edges", "program": "VASP 6.6.1, with our DFT code for the band edges and the permittivity, and pydefect 0.10.1 for the correction"}, "notes": ["The remaining notes are on the crystal's structure and ground state.", "r²SCAN puts Cu's and Ag's filled d levels too high, so such a compound's gap is typically 0.6 to 1.1 eV too narrow, and can close."], "caution": "Some of these results are doubtful; see the notes after them.", "structure": {"cell": {"a": 9.078, "b": 9.07, "c": 9.829, "alpha": 90.11, "beta": 107.75, "gamma": 109.44}, "sites": [["Cu", "1a", 0, 0, 0], ["Cu", "1a", 0.0441, 0.3502, 0.8063], ["Cu", "1a", 0.1327, 0.0503, 0.3971], ["Cu", "1a", 0.3369, 0.4508, 0.5994], ["Cu", "1a", 0.378, 0.7764, 0.4043], ["Cu", "1a", 0.4468, 0.143, 0.1904], ["Cu", "1a", 0.4979, 0.4978, 0.9969], ["Cu", "1a", 0.5759, 0.1692, 0.6014], ["Cu", "1a", 0.647, 0.5259, 0.3848], ["Cu", "1a", 0.6911, 0.9051, 0.1918], ["Cu", "1a", 0.8043, 0.5962, 0.8066], ["Cu", "1a", 0.8518, 0.9369, 0.6099], ["As", "1a", 0.091, 0.6983, 0.6134], ["As", "1a", 0.1764, 0.3894, 0.2177], ["As", "1a", 0.2558, 0.7536, 0.999], ["As", "1a", 0.2811, 0.0657, 0.7817], ["As", "1a", 0.5095, 0.8319, 0.7843], ["As", "1a", 0.756, 0.2549, 1.0007], ["As", "1a", 0.8713, 0.2854, 0.3738], ["As", "1a", 0.9286, 0.6106, 0.2052], ["S", "1a", 0.054, 0.1022, 0.8004], ["S", "1a", 0.0816, 0.4387, 0.5982], ["S", "1a", 0.1313, 0.7963, 0.3941], ["S", "1a", 0.2015, 0.1509, 0.2019], ["S", "1a", 0.2493, 0.4914, 1.0094], ["S", "1a", 0.3359, 0.1976, 0.6002], ["S", "1a", 0.4014, 0.5328, 0.3963], ["S", "1a", 0.4363, 0.8856, 0.2058], ["S", "1a", 0.4889, 0.2433, 0.9887], ["S", "1a", 0.549, 0.5988, 0.7955], ["S", "1a", 0.5932, 0.9258, 0.5995], ["S", "1a", 0.6343, 0.2735, 0.4048], ["S", "1a", 0.6999, 0.6543, 0.1972], ["S", "1a", 0.7409, 0.9893, 0.9866], ["S", "1a", 0.7831, 0.3352, 0.7942], ["S", "1a", 0.8367, 0.6815, 0.5946], ["S", "1a", 0.8799, 0.0429, 0.4027], ["S", "1a", 0.9964, 0.7473, 0.0107]], "relaxed_in": "r²SCAN", "starting_structure": "a measured one from the Crystallography Open Database"}, "values": {"host_band_gap_eV": 1.11, "stable_charges": [0, -1], "further_charges_may_be_stable": true, "transition_levels": [{"charges": "0/-1", "above_valence_band_eV": 0.09, "below_conduction_band_eV": 1.02, "kind": "probably a shallow acceptor"}], "formation_energy_with_fermi_level_at_valence_band_top_eV": {"0": 1.64, "-1": 1.73}, "formation_energy_with_fermi_level_in_mid_gap_eV": 1.17, "growth_for_these_energies": {"favours_the_defect": "most", "chemical_potentials_from_elements_at_0_K_eV": {"S": -0.34, "As": 0.0}, "in_equilibrium_with": ["the phases into which the crystal would decompose, in its place", "elemental As", "solid As₄S₄ from the Materials Project"]}, "unpaired_electrons": {"0": 1, "-1": 0}}, "ground_state": {"method": "r²SCAN", "program": "our DFT code", "energy_above_hull_meV_per_atom": 32, "magnetic_order": "none"}, "notes_on_the_results": {"notes": ["Charges from +1 to −1 were calculated, in a supercell of 76 atoms whose images lie 10.5 Å apart. There, at one mean-value k-point, away from Γ, VASP relaxed twelve defect structures with PBEsol, and then, with r²SCAN, the best at each charge that the defect held. A relaxation stops, often at its first step in the second functional, once it is predicted to gain under 4 meV more in the first or 8 meV in the second, and that gain is counted. One that runs out of steps may have up to 50 meV left. The size correction (after Kumagai and Oba) uses a static permittivity of 13.0 to 15.3 by axis, from our DFT code's perturbation theory with r²SCAN. That functional gives this crystal a direct gap of only 0.52 eV, so the permittivity is a rough one, from a coarse k-mesh that avoids the points of high symmetry. Of three sites it is on the one that is lowest at a charge of +1, by 0.12 and 0.26 eV in PBEsol. Its other charges were started only there, and on another site its levels may differ. Of the eight sites that As has, only three were calculated.", "Aligned by the mean electrostatic potential, HSE06's valence-band top lies 0.54 eV below r²SCAN's, and its conduction-band bottom 0.07 eV above r²SCAN's, whose gap is 0.50 eV with the supercell's settings. Unless it is said below, a deep level stays put while those edges move, so its depth changes by that edge's shift.", "At a charge of 0 the hole has a wide orbital made of the band's own states, so that hole's energy is counted from the valence-band top, and moves with it from r²SCAN to HSE06.", "At a charge of 0, with one unpaired electron and 37% of the atoms' spin on three S and two Cu, it has 2 S at 2.08 Å, where As had 3 S at 2.23 to 2.47 Å (of which 1 S is now 3.09 Å away), and lies 0.4 Å off the site. At a charge of −1, it has 2 S at 2.09 Å, where As had 3 S at 2.23 to 2.47 Å (of which 1 S is now 3.10 Å away), and lies 0.3 Å off the site.", "These energies put the crystal 32 meV per atom above its competing phases of other formulas, so it is taken as level with them, which narrows the chemical potentials' range or fixes them.", "The charge +1 would be stable if its energy weren't taken to move with the valence-band top from r²SCAN to HSE06. In our runs HSE06 gave about two thirds of such defects a positive charge, so any level near that band may be wrong, and +1 may be stable.", "With the Fermi level at the valence-band top, the formation energy is 1.82 eV at a charge of +1. By these runs that charge is never stable, and in a larger cell the defect may not keep it.", "The level (0/−1) is probably shallow, since nearly all of its depth is the correction for the cell's size. Only the nearest neighbours are listed, so longer bonds may be left out."], "on_the_method": {"known_error": "This sort of defect wasn't checked systematically, but donors' levels deeper than 0.1 eV were 0.4 eV from measured ones on average, and anion vacancies' 0.6 eV; formation energies were 0.5 eV off for Schottky and Frenkel pairs, nearly all in halides, and a like calculation of neutral oxygen vacancies was 0.8 eV off."}}, "run_times": {"this_property": ["Our DFT code, r²SCAN single point (38 atoms, 18 k-points): 11 s on 16 vCPUs (AMD EPYC).", "Our DFT code, HSE06 single point with band energies (38 atoms, 12 k-points, bands at 3 k-points): 6.2 min on 32 vCPUs (AMD EPYC).", "Our DFT code, r²SCAN single point with band energies (38 atoms, 36 k-points, bands at 4 k-points): 49 s on 16 vCPUs (AMD EPYC).", "Our DFT code, r²SCAN DFPT permittivity and Born charges with their ground state (38 atoms, 12 k-points): 25 min on 16 vCPUs (AMD EPYC).", "Our DFT code, r²SCAN DFPT Γ-point phonons with their ground state (38 atoms, 12 k-points): 8.3 min on 16 vCPUs (AMD EPYC).", "pydefect, finite-size charge corrections, 12 runs: 2 to 3 s each on 4 vCPUs (AMD EPYC), summing to 27 s.", "Its runs, timed or not, include those on the perfect crystal, and any on an element, but not those behind its hull of competing phases."]}}